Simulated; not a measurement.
{"formula": "V4FeRu5", "space_group": "P4/mmm", "property": "Mössbauer parameters", "of": {"nucleus": "99Ru"}, "method": {"name": "r²SCAN", "program": "dft", "known_error": "In our tests its isomer shifts missed 11 measured ones by 0.06 mm/s on average, of a range of 1.9."}, "notes": ["The parameters are for atoms at rest. Velocities are for the γ ray of 89.4 keV. The coupling is eQVzz, for the excited level's tabulated quadrupole moment Q of +231 mb (Stone, IAEA, INDC(NDS)-0833, 2021). A site's number counts its element's sites in the structure's order.", "The hyperfine field rests on the calculated magnetic order, leaves out its orbital and dipolar parts, which can be as large, and isn't given as a value. In our tests on two oxides, with parallel spins, it was 0.9 and 2.9 times the measured one.", "The isomer shift is against Ru metal, from the density at the nucleus by a straight line that is fitted to the measured shifts of 11 sites. Four of those are complex ions, which we calculated in salts of our own choice. We haven't compared this nucleus's calculated couplings with measured ones.", "The gradients are those of the magnetic state, whose order, uneven filling of the orbitals or slight distortion can give a site a gradient or an asymmetry that the structure's symmetry forbids.", "The remaining notes are on the crystal's structure and ground state.", "r²SCAN puts the magnetic metals Cr, Fe and Co too low in energy beside many of their compounds, so one that has been made can seem unstable, most of all where that element is among its competing phases.", "r²SCAN can give a metal moments that are too large, or that the real one lacks, and can choose the wrong order."], "structure": {"cell": {"a": 3, "c": 14.861}, "sites": [["V", "2g", 0, 0, 0.1945], ["V", "2g", 0, 0, 0.399], ["Fe", "1a", 0, 0, 0], ["Ru", "1d", 0.5, 0.5, 0.5], ["Ru", "2h", 0.5, 0.5, 0.1022], ["Ru", "2h", 0.5, 0.5, 0.3004]], "relaxed_in": "r²SCAN", "starting_structure": "a calculated one from the Alexandria database"}, "values": {"sites": {"Ru1": {"isomer_shift_mm_per_s": 0.07, "quadrupole_coupling_mm_per_s": -0.11, "Vzz_1e21_V_per_m2": -1.38, "asymmetry": 0, "Vzz_axis": "along c", "contact_hyperfine_field_T": null}, "Ru2": {"isomer_shift_mm_per_s": -0.03, "quadrupole_coupling_mm_per_s": -0.1, "Vzz_1e21_V_per_m2": -1.29, "asymmetry": 0, "Vzz_axis": "along c", "contact_hyperfine_field_T": null}, "Ru3": {"isomer_shift_mm_per_s": 0.06, "quadrupole_coupling_mm_per_s": -0.09, "Vzz_1e21_V_per_m2": -1.11, "asymmetry": 0, "Vzz_axis": "along c", "contact_hyperfine_field_T": null}}, "mean_isomer_shift_mm_per_s": 0.03}, "ground_state": {"method": "r²SCAN", "program": "dft", "energy_above_hull_meV_per_atom": 8, "magnetic_order": "ferrimagnetic"}, "notes_on_the_results": {"notes": ["At Ru1 the calculation gives a contact hyperfine field of +2.9 T, counted as positive along the crystal's net spin moment.", "At Ru2 the calculation gives a contact hyperfine field of −29.7 T, counted as positive along the crystal's net spin moment.", "At Ru3 the calculation gives a contact hyperfine field of +4.6 T, counted as positive along the crystal's net spin moment.", "By Löwdin's projections, Ru1's d orbitals hold 7.35 electrons, and dxy + dx²−y² − (dxz + dyz)/2 − dz² is −0.01, with z along the axis of Vzz; Ru2's d orbitals hold 7.42 electrons, and dxy + dx²−y² − (dxz + dyz)/2 − dz² is −0.01, with z along the axis of Vzz; Ru3's d orbitals hold 7.35 electrons, and dxy + dx²−y² − (dxz + dyz)/2 − dz² is 0.00, with z along the axis of Vzz. These counts move charge from anions to cations, so they compare only between sites with like neighbours, and to about 0.03 electron. A positive imbalance makes Vzz more positive, but uneven p orbitals, which aren't counted, often outweigh it."]}, "run_times": {"this_property": ["r²SCAN single point with electric field gradients, 2 runs (10 atoms, spin-polarised): 56 s (1,350 k-points) and 1.7 min (2,888 k-points) on 16 vCPUs (AMD EPYC).", "r²SCAN single point (10 atoms, 676 k-points, spin-polarised): 1.8 min on 4 vCPUs (AMD EPYC).", "Together these used 49 vCPU-minutes."]}}